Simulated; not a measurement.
{"material": "amorphous Hf₅₀Mg₅₀ oxide", "family": "amorphous high-κ oxides", "design": {"base": "Hf", "second": "Mg", "second_percent": 50, "third": null, "third_percent": 0, "fourth": null, "fourth_percent": 0, "nitrogen": 0}, "nominal_atomic_percent": {"Hf": 20.0, "Mg": 20.0, "O": 60.0}, "method": "One cell of this glass, which learned potentials quenched from the melt and DFT then relaxed. One cell's values scatter about the glass's. Springs kept the hot anions from pairing. So fast a quench leaves more disorder than a real glass has, and the composition may really crystallise or unmix. VASP then calculated the cells in r²SCAN+rVV10 at one k-point, without spin. A cell counts as relaxed if no force is over 0.15 eV/Å. A learned potential proposes how the ions follow a strain or a field, and directions in which it slides are pinned. That can leave one cell's modulus a fifth too high. The moduli are Voigt's averages, an upper bound. Neighbours are counted within 1.32 times the cation's usual distance to its three nearest anions, and their means are over the cations. The mean bond length averages each kind of bond's median. The formation energy is from the elements' crystals and molecules, whose runs had their own cutoff and k-meshes, with no correction. The electrons' responses are plain r²SCAN's. The spectrum is of independent electrons on a finer mesh, with the empty bands raised by HSE06's shift. Tauc's line is fitted where α is 30,000 to 200,000 per cm, and no gap is given where it ends well below the cells' lowest transitions. The index is at 633 nm, from ε∞ in a finite field, with that spectrum's dispersion.", "check_against_measurements": {"summary": "Against measurements on dense films and bulk glasses of oxides and oxynitrides, this method's mean error, and its root-mean-square error in a change, were: density 1% low and 5% (45 cases); Young's modulus 18% low and 21% (29 cases); index 1% high and 3% (34 cases); dielectric constant κ 3% low and 37% (76 cases); Tauc gap 13% low and 23% (31 cases, and 1 with no value). Over amorphous materials of all sorts, they were 1% high and 2% for 50 bond lengths, and 1% high and 13% for 53 coordination numbers. No formation energy or thermal conductivity was compared.", "properties": {"density": {"bar": "met", "least_change_taken_as_resolved": "12%"}, "Young's modulus": {"bar": "missed, with an error in a change of 21% (23% among films), against a bar of 11% and 64% for predicting no change", "least_change_taken_as_resolved": "26%"}, "refractive index": {"bar": "missed, with an error in a change of 4.1% among films, against a bar of 3.5% and 19% for predicting no change", "least_change_taken_as_resolved": "7%"}, "dielectric constant κ": {"bar": "missed, with an error in a change of 37% (45% among films), against a bar of 15% and 90% for predicting no change", "least_change_taken_as_resolved": "57%"}, "Tauc gap": {"bar": "missed, with an error in a change of 23%, against a bar of 9% and 39% for predicting no change", "least_change_taken_as_resolved": "26%"}, "mean bond length": {"bar": "missed, with an error in a change of 2.7% among films, against a bar of 2% and 22% for predicting no change", "least_change_taken_as_resolved": "4%"}, "mean coordination number": {"bar": "missed, with an error in a change of 13% (15% among films), against a bar of 10% and 69% for predicting no change", "least_change_taken_as_resolved": "17%"}}}, "atoms_in_the_cell": {"Hf": 20, "Mg": 20, "O": 60}, "density_g_per_cm3": 6.722, "youngs_modulus_gpa": 120.426, "mean_coordination": 5.45, "mean_bond_length_angstrom": 2.058, "formation_energy_ev_per_atom": -3.364, "static_dielectric_constant": 15.768, "refractive_index": 1.9, "tauc_gap_ev": 5.593, "bulk_modulus_gpa": 119.827, "shear_modulus_gpa": 45.188, "electronic_dielectric_constant": 3.516, "hse06_gap_between_levels_at_gamma_ev": 4.973, "failures": [], "structure_from_the_learned_potential": {"cubic_cell_side_angstrom": 10.751, "positions_angstrom": {"Hf": [[1.672, 5.422, 6.731], [9.811, 6.851, 1.047], [0.228, 4.702, 3.812], [8.164, 10.475, 1.674], [3.926, 2.062, 7.86], [4.885, 8.395, 2.136], [3.594, 3.249, 1.689], [5.321, 7.17, 9.485], [1.995, 8.253, 9.406], [6.739, 5.211, 1.065], [1.322, 0.153, 5.854], [9.517, 10.044, 7.446], [6.382, 4.329, 7.97], [6.12, 3.399, 4.468], [9.212, 6.401, 6.307], [2.007, 5.984, 1.058], [0.274, 1.106, 2.55], [9.455, 4.69, 9.456], [3.267, 8.419, 6.629], [5.607, 6.44, 5.599]], "Mg": [[5.957, 1.693, 10.161], [8.468, 2.802, 1.861], [8.542, 0.413, 4.722], [2.805, 2.568, 4.731], [4.929, 0.633, 2.369], [6.834, 1.433, 7.018], [0.224, 9.63, 0.53], [8.663, 8.482, 9.525], [3.194, 5.801, 3.883], [1.219, 0.149, 8.934], [0.98, 2.824, 8.301], [2.125, 8.976, 3.128], [7.736, 7.644, 3.374], [2.895, 0.782, 0.236], [6.804, 9.083, 5.202], [0.676, 3.297, 0.604], [8.999, 1.443, 9.9], [3.588, 4.627, 9.481], [6.14, 9.705, 7.936], [8.632, 3.485, 6.358]], "O": [[3.983, 8.558, 8.689], [5.037, 3.278, 9.176], [2.718, 3.957, 7.806], [5.337, 2.862, 6.552], [2.396, 9.353, 5.039], [0.613, 9.927, 2.486], [9.081, 8.806, 0.863], [9.231, 8.073, 7.387], [1.86, 4.278, 5.035], [0.315, 6.302, 2.611], [8.357, 5.244, 7.765], [5.701, 7.188, 0.769], [3.077, 7.255, 2.448], [6.171, 9.973, 1.716], [7.808, 2.785, 8.14], [5.423, 0.733, 8.374], [2.086, 9.95, 10.457], [4.846, 4.626, 1.222], [8.141, 6.356, 2.074], [2.444, 1.636, 9.204], [1.933, 7.132, 7.719], [10.419, 3.309, 2.406], [7.521, 1.376, 0.573], [10.063, 0.635, 0.678], [0.086, 4.623, 7.721], [4.524, 1.652, 0.769], [2.301, 4.588, 2.63], [2.46, 4.095, 0.164], [9.415, 4.58, 5.005], [0.174, 1.031, 7.531], [7.653, 7.207, 5.289], [5.732, 7.785, 3.799], [8.252, 4.084, 0.273], [3.406, 6.644, 5.628], [3.185, 6.559, 10.173], [10.162, 10.352, 5.515], [4.939, 5.066, 4.267], [6.353, 5.402, 9.768], [1.987, 9.753, 7.54], [6.988, 3.777, 2.708], [4.44, 2.344, 3.518], [7.932, 9.577, 3.614], [1.199, 1.497, 4.308], [8.344, 10.608, 8.932], [5.288, 8.586, 6.337], [3.651, 9.954, 2.386], [7.605, 2.143, 5.266], [8.96, 1.131, 2.954], [5.196, 6.039, 7.612], [6.758, 8.359, 9.12], [6.828, 4.761, 5.901], [0.323, 6.405, 5.504], [10.702, 9.318, 9.169], [0.167, 5.222, 0.214], [2.899, 1.422, 6.282], [7.531, 10.395, 6.443], [0.948, 7.682, 0.403], [9.055, 6.614, 9.99], [10.392, 2.864, 9.744], [1.866, 1.884, 1.498]]}}, "structure_relaxed_by_dft": {"cubic_cell_side_angstrom": 10.74, "positions_angstrom": {"Hf": [[1.7, 5.433, 6.72], [9.808, 6.85, 1.051], [0.243, 4.694, 3.814], [8.163, 10.463, 1.673], [3.911, 2.066, 7.858], [4.875, 8.38, 2.139], [3.594, 3.24, 1.687], [5.313, 7.154, 9.475], [1.99, 8.251, 9.398], [6.733, 5.201, 1.058], [1.319, 0.152, 5.842], [9.51, 10.028, 7.444], [6.369, 4.324, 7.965], [6.096, 3.398, 4.46], [9.22, 6.375, 6.315], [2.009, 5.974, 1.057], [0.277, 1.108, 2.543], [9.458, 4.7, 9.448], [3.26, 8.419, 6.623], [5.61, 6.431, 5.595]], "Mg": [[5.957, 1.698, 10.146], [8.464, 2.805, 1.864], [8.533, 0.408, 4.715], [2.804, 2.56, 4.729], [4.93, 0.625, 2.364], [6.795, 1.427, 6.997], [0.226, 9.621, 0.525], [8.657, 8.475, 9.514], [3.193, 5.796, 3.882], [1.213, 0.158, 8.925], [0.979, 2.837, 8.279], [2.113, 8.963, 3.121], [7.73, 7.634, 3.38], [2.896, 0.784, 0.237], [6.799, 9.073, 5.203], [0.677, 3.288, 0.595], [8.981, 1.452, 9.89], [3.592, 4.624, 9.481], [6.116, 9.688, 7.943], [8.579, 3.463, 6.331]], "O": [[3.983, 8.552, 8.675], [5.029, 3.275, 9.171], [2.724, 3.964, 7.799], [5.308, 2.862, 6.529], [2.406, 9.356, 5.027], [0.592, 9.907, 2.485], [9.076, 8.803, 0.857], [9.228, 8.047, 7.391], [1.868, 4.267, 5.039], [0.314, 6.298, 2.614], [8.345, 5.226, 7.761], [5.696, 7.177, 0.771], [3.079, 7.239, 2.449], [6.174, 9.95, 1.71], [7.772, 2.763, 8.112], [5.408, 0.733, 8.363], [2.088, 9.946, 10.446], [4.831, 4.635, 1.207], [8.13, 6.348, 2.069], [2.431, 1.648, 9.202], [1.921, 7.152, 7.701], [10.416, 3.307, 2.399], [7.513, 1.375, 0.582], [10.072, 0.652, 0.666], [0.107, 4.681, 7.747], [4.53, 1.651, 0.765], [2.294, 4.58, 2.632], [2.459, 4.089, 0.165], [9.419, 4.547, 5.016], [0.166, 1.033, 7.515], [7.659, 7.187, 5.295], [5.728, 7.778, 3.801], [8.242, 4.067, 0.263], [3.401, 6.629, 5.635], [3.19, 6.555, 10.162], [10.147, 10.335, 5.508], [4.936, 5.07, 4.256], [6.353, 5.391, 9.755], [1.986, 9.76, 7.531], [6.971, 3.772, 2.697], [4.433, 2.337, 3.52], [7.918, 9.571, 3.611], [1.195, 1.502, 4.301], [8.345, 10.587, 8.94], [5.289, 8.571, 6.334], [3.639, 9.942, 2.365], [7.563, 2.12, 5.241], [8.96, 1.133, 2.952], [5.191, 6.034, 7.607], [6.754, 8.342, 9.113], [6.822, 4.748, 5.893], [0.332, 6.384, 5.478], [10.7, 9.306, 9.161], [0.17, 5.218, 0.224], [2.88, 1.432, 6.284], [7.524, 10.382, 6.446], [0.95, 7.676, 0.408], [9.049, 6.614, 9.982], [10.384, 2.867, 9.719], [1.874, 1.888, 1.501]]}}, "run_times": ["melt and quench on the learned potential PET-MAD-S 1.6 (with VASP's single points, to correct its pressure), 6 runs (100 atoms): 4,756 to 6,563 s each on 4 vCPUs (AMD EPYC).", "r²SCAN+rVV10 relaxation in VASP, 6 runs (100 atoms): 253 to 462 s each on 16 vCPUs (AMD EPYC, Intel Xeon).", "r²SCAN response to a field in VASP, 4 runs (100 atoms): 616 to 1,814 s each on 16 vCPUs (AMD EPYC, Intel Xeon).", "r²SCAN+rVV10 force constants in VASP, 4 runs (100 atoms): 693 to 1,079 s each on 16 vCPUs (AMD EPYC).", "r²SCAN+rVV10 elastic constants in VASP, 6 runs (100 atoms): 748 to 1,089 s each on 16 vCPUs (AMD EPYC, Intel Xeon).", "HSE06 levels in VASP, 4 runs (100 atoms): 142 to 311 s each on 16 vCPUs (AMD EPYC).", "r²SCAN optical spectrum in VASP, 4 runs (100 atoms): 419 to 803 s each on 16 vCPUs (AMD EPYC, Intel Xeon)."]}